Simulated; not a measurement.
{"formula": "LuCo3B2", "space_group": "P6/mmm", "property": "magnetic order and moments", "units": {"net spin moment": "μB per formula unit", "spin moment of Co": "μB"}, "notes": ["An atom's calculated moment is the spin within a sphere whose radius is about 0.4 of its shortest bond. That isn't what is measured: in an ionic crystal it leaves out part of the ion's spin, a tenth in one test. So no difference from a measured moment is worked out.", "The measured volume is a single paper's, mostly at room temperature, and other papers' can differ from it by 1 or 2%.", "A hybrid's magnetic order is among a few collinear orders from r²SCAN's search.", "A ground state's net spin moment is of the spins alone.", "A ground state's spin moment of Co is of the spin within an atomic sphere.", "A ground state's magnetic order is among collinear orders.", "The starting structure is a measured one from the Crystallography Open Database, with 6 atoms in the primitive cell.", "Each ground state has the lowest of a few collinear magnetic orders, which needn't be the real crystal's.", "A method without structure_from relaxed the crystal itself. Its time sums all of its runs on this crystal, with any search of magnetic orders. A method with structure_from starts from that ground state, whose runs its time leaves out, and so does one with relaxed_again_from, which then relaxes the crystal by its own method. Runs on elements and free atoms, which many crystals share, are mostly left out too. Machines differ, so like runs' times can differ severalfold. K-points are counted before symmetry."], "calculated": {"the local density approximation": [{"method": "LDA", "program": "our DFT code", "values": {"magnetic order": "none", "net spin moment": 0.0, "spin moment of Co": 0.0}, "volume_above_measured_percent": -7.3, "vCPU_hours": 0.13, "longest_run": "Our DFT code, LDA single point (12 atoms, 384 k-points, spin-polarised, light settings): 20 s on 4 vCPUs (AMD EPYC)"}], "GGAs": [{"method": "AM05", "program": "VASP 6.6.1", "values": {"magnetic order": "none", "net spin moment": 0.0, "spin moment of Co": 0.0}, "volume_above_measured_percent": -4.7}, {"method": "BLYP", "program": "our DFT code", "values": {"magnetic order": "none", "net spin moment": 0.0, "spin moment of Co": 0.0}, "volume_above_measured_percent": 2.5, "vCPU_hours": 0.12, "longest_run": "Our DFT code, BLYP single point (12 atoms, 288 k-points, spin-polarised, light settings): 16 s on 4 vCPUs (AMD EPYC)"}, {"method": "PBE", "program": "our DFT code", "values": {"magnetic order": "none", "net spin moment": 0.0, "spin moment of Co": 0.0}, "volume_above_measured_percent": -1.2, "vCPU_hours": 0.13, "longest_run": "Our DFT code, PBE single point (12 atoms, 288 k-points, spin-polarised, light settings): 20 s on 4 vCPUs (AMD EPYC)"}, {"method": "PBEsol", "program": "our DFT code", "values": {"magnetic order": "none", "net spin moment": 0.0, "spin moment of Co": 0.0}, "volume_above_measured_percent": -4.6, "vCPU_hours": 0.12, "longest_run": "Our DFT code, PBEsol single point (12 atoms, 384 k-points, spin-polarised, light settings): 18 s on 4 vCPUs (AMD EPYC)"}, {"method": "revPBE", "program": "our DFT code", "values": {"magnetic order": "none", "net spin moment": 0.0, "spin moment of Co": 0.0}, "volume_above_measured_percent": 0.4, "vCPU_hours": 0.13, "longest_run": "Our DFT code, revPBE single point (12 atoms, 288 k-points, spin-polarised, light settings): 19 s on 4 vCPUs (AMD EPYC)"}, {"method": "RPBE", "program": "our DFT code", "values": {"magnetic order": "none", "net spin moment": 0.0, "spin moment of Co": 0.0}, "volume_above_measured_percent": 1.0, "vCPU_hours": 0.16, "longest_run": "Our DFT code, RPBE single point (12 atoms, 288 k-points, spin-polarised, light settings): 38 s on 4 vCPUs (Intel Xeon)"}], "GGAs with dispersion forces": [{"method": "BEEF-vdW", "program": "VASP 6.6.1", "values": {"magnetic order": "none", "net spin moment": 0.0, "spin moment of Co": 0.0}, "volume_above_measured_percent": -0.2}, {"method": "optB86b-vdW", "program": "VASP 6.6.1", "values": {"magnetic order": "none", "net spin moment": 0.0, "spin moment of Co": 0.0}, "volume_above_measured_percent": -2.7}, {"method": "optB88-vdW", "program": "VASP 6.6.1", "values": {"magnetic order": "none", "net spin moment": 0.0, "spin moment of Co": 0.0}, "volume_above_measured_percent": -1.4}, {"method": "PBE+D3", "program": "our DFT code", "values": {"magnetic order": "none", "net spin moment": 0.0, "spin moment of Co": 0.0}, "volume_above_measured_percent": -3.9, "vCPU_hours": 0.14, "longest_run": "Our DFT code, PBE+D3 single point (12 atoms, 288 k-points, spin-polarised, light settings): 30 s on 4 vCPUs (Intel Xeon)"}, {"method": "rev-vdW-DF2", "program": "VASP 6.6.1", "values": {"magnetic order": "none", "net spin moment": 0.0, "spin moment of Co": 0.0}, "volume_above_measured_percent": -2.6}, {"method": "revPBE+D3", "program": "our DFT code", "values": {"magnetic order": "none", "net spin moment": 0.0, "spin moment of Co": 0.0}, "volume_above_measured_percent": -4.7, "vCPU_hours": 0.14, "longest_run": "Our DFT code, revPBE+D3 single point (12 atoms, 384 k-points, spin-polarised, light settings): 29 s on 4 vCPUs (Intel Xeon)"}, {"method": "rVV10", "program": "VASP 6.6.1", "values": {"magnetic order": "none", "net spin moment": 0.0, "spin moment of Co": 0.0}, "volume_above_measured_percent": 0.1}, {"method": "vdW-DF-cx", "program": "VASP 6.6.1", "values": {"magnetic order": "none", "net spin moment": 0.0, "spin moment of Co": 0.0}, "volume_above_measured_percent": -3.7}, {"method": "vdW-DF2", "program": "VASP 6.6.1", "values": {"magnetic order": "none", "net spin moment": 0.0, "spin moment of Co": 0.0}, "volume_above_measured_percent": 4.5}, {"method": "vdW-DF3-opt2", "program": "VASP 6.6.1", "values": {"magnetic order": "none", "net spin moment": 0.0, "spin moment of Co": 0.0}, "volume_above_measured_percent": -2.9}], "meta-GGAs": [{"method": "LAK", "program": "VASP 6.6.1", "qualified_as": {"magnetic order": "undecided", "net spin moment": "in its own antiferromagnetic order"}, "values": {"magnetic order": "antiferromagnetic", "net spin moment": 0.0, "spin moment of Co": 0.93}, "volume_above_measured_percent": 1.8}, {"method": "MS2", "program": "VASP 6.6.1", "notes": ["In our tests on magnetic metals, MS2's runs in VASP on one structure settled in states up to 0.17 eV per atom apart."], "values": {"magnetic order": "ferrimagnetic", "net spin moment": 0.24, "spin moment of Co": 0.57}, "volume_above_measured_percent": -3.1}, {"method": "r²SCAN", "program": "our DFT code", "notes": ["In our tests r²SCAN made most magnetic metals' net moments too large, a few by over half. A weak moment can be several times too large, and even a large one may not be real."], "values": {"magnetic order": "ferrimagnetic", "net spin moment": 0.27, "spin moment of Co": 0.57}, "volume_above_measured_percent": -3.0, "vCPU_hours": 0.71, "longest_run": "Our DFT code, r²SCAN single point (12 atoms, 288 k-points, spin-polarised, light settings): 50 s on 4 vCPUs (Intel Xeon)"}, {"method": "r²SCAN", "program": "VASP 6.6.1", "notes": ["In our tests r²SCAN made most magnetic metals' net moments too large, a few by over half. A weak moment can be several times too large, and even a large one may not be real."], "values": {"magnetic order": "ferrimagnetic", "net spin moment": 0.29, "spin moment of Co": 0.58}, "volume_above_measured_percent": -2.8}, {"method": "r²SCAN+D3", "program": "our DFT code", "qualified_as": {"net spin moment": "in its own antiferromagnetic order"}, "notes": ["In our tests, without D3, r²SCAN made most magnetic metals' net moments too large, a few by over half. A weak moment can be several times too large, and even a large one may not be real."], "values": {"magnetic order": "antiferromagnetic", "net spin moment": 0.0, "spin moment of Co": 0.56}, "volume_above_measured_percent": -4.1, "vCPU_hours": 0.82, "longest_run": "Our DFT code, r²SCAN+D3 single point (12 atoms, 850 k-points, spin-polarised): 58 s on 16 vCPUs (Intel Xeon)"}, {"method": "r²SCAN+D4", "program": "our DFT code", "notes": ["In our tests, without D4, r²SCAN made most magnetic metals' net moments too large, a few by over half. A weak moment can be several times too large, and even a large one may not be real."], "values": {"magnetic order": "ferrimagnetic", "net spin moment": 0.27, "spin moment of Co": 0.56}, "volume_above_measured_percent": -3.9, "vCPU_hours": 0.59, "longest_run": "Our DFT code, r²SCAN+D4 single point (12 atoms, 288 k-points, spin-polarised, light settings): 35 s on 4 vCPUs (Intel Xeon)"}, {"method": "r²SCAN+rVV10", "program": "our DFT code", "notes": ["In our tests, without rVV10, r²SCAN made most magnetic metals' net moments too large, a few by over half. A weak moment can be several times too large, and even a large one may not be real."], "values": {"magnetic order": "ferrimagnetic", "net spin moment": 0.26, "spin moment of Co": 0.56}, "volume_above_measured_percent": -3.8, "vCPU_hours": 0.84, "longest_run": "Our DFT code, r²SCAN+rVV10 relaxation (12 atoms, 850 k-points, spin-polarised, 4 steps): 48 s on 16 vCPUs (AMD EPYC)"}], "hybrid functionals": [{"method": "B3LYP", "program": "our DFT code", "qualified_as": {"magnetic order": "undecided"}, "notes": ["In a magnetic alloy or element, B3LYP has several states of the d orbitals, and one of lower symmetry may lie below this one. In our tests in HSE06 one did in four of eight such metals, by 0.04 to 0.21 eV per atom. Opposed spins can themselves lower the symmetry and reach such a state, so the difference between the two orders may be off by as much."], "values": {"magnetic order": "ferrimagnetic", "net spin moment": 0.3, "spin moment of Co": 0.88}, "volume_above_measured_percent": 0.5, "vCPU_hours": 8.0, "longest_run": "Our DFT code, B3LYP relaxation (6 atoms, 225 k-points, spin-polarised, 5 steps): 8.6 min on 16 vCPUs (AMD EPYC)"}, {"method": "HSE06", "program": "our DFT code", "notes": ["In a magnetic alloy or element, HSE06 has several states of the d orbitals, and one of lower symmetry may lie below this one. In our tests in HSE06 one did in four of eight such metals, by 0.04 to 0.21 eV per atom. Opposed spins can themselves lower the symmetry and reach such a state, so the difference between the two orders may be off by as much."], "values": {"magnetic order": "ferrimagnetic", "net spin moment": 1.05, "spin moment of Co": 1.33}, "volume_above_measured_percent": 1.2, "vCPU_hours": 7.3, "longest_run": "Our DFT code, HSE06 relaxation (6 atoms, 225 k-points, spin-polarised, 6 steps): 7.9 min on 16 vCPUs (AMD EPYC)"}, {"method": "HSE06+D3", "program": "our DFT code", "qualified_as": {"magnetic order": "its energy against the other sort of order wasn't established"}, "values": {"magnetic order": "ferrimagnetic", "net spin moment": 0.99, "spin moment of Co": 1.24}, "volume_above_measured_percent": -2.9, "vCPU_hours": 5.3, "longest_run": "Our DFT code, HSE06+D3 relaxation (6 atoms, 225 k-points, spin-polarised, 5 steps): 4.6 min on 16 vCPUs (AMD EPYC)"}, {"method": "HSEsol", "program": "our DFT code", "qualified_as": {"magnetic order": "undecided"}, "notes": ["In a magnetic alloy or element, HSEsol has several states of the d orbitals, and one of lower symmetry may lie below this one. In our tests in HSE06 one did in four of eight such metals, by 0.04 to 0.21 eV per atom. Opposed spins can themselves lower the symmetry and reach such a state, so the difference between the two orders may be off by as much."], "values": {"magnetic order": "ferrimagnetic", "net spin moment": 0.28, "spin moment of Co": 0.96}, "volume_above_measured_percent": -4.7, "vCPU_hours": 9.1, "longest_run": "Our DFT code, HSEsol relaxation (6 atoms, 225 k-points, spin-polarised, 5 steps): 8.2 min on 16 vCPUs (Intel Xeon)"}, {"method": "PBE0", "program": "our DFT code", "notes": ["In a magnetic alloy or element, PBE0 has several states of the d orbitals, and one of lower symmetry may lie below this one. In our tests in HSE06 one did in four of eight such metals, by 0.04 to 0.21 eV per atom. Opposed spins can themselves lower the symmetry and reach such a state, so the difference between the two orders may be off by as much."], "values": {"magnetic order": "ferrimagnetic", "net spin moment": 0.07, "spin moment of Co": 1.36}, "volume_above_measured_percent": -0.5, "vCPU_hours": 12, "longest_run": "Our DFT code, PBE0 relaxation (6 atoms, 225 k-points, spin-polarised, 6 steps): 16 min on 16 vCPUs (Intel Xeon)"}, {"method": "r²SCAN0", "program": "our DFT code", "qualified_as": {"magnetic order": "its energy against the other sort of order wasn't established"}, "values": {"magnetic order": "ferrimagnetic", "net spin moment": 0.93, "spin moment of Co": 1.66}, "volume_above_measured_percent": 3.1, "vCPU_hours": 10, "longest_run": "Our DFT code, r²SCAN0 relaxation (6 atoms, 225 k-points, spin-polarised, 7 steps): 10 min on 16 vCPUs (AMD EPYC)"}, {"method": "r²SCANh", "program": "our DFT code", "notes": ["In a magnetic alloy or element, r²SCANh has several states of the d orbitals, and one of lower symmetry may lie below this one. In our tests in HSE06 one did in four of eight such metals, by 0.04 to 0.21 eV per atom. Opposed spins can themselves lower the symmetry and reach such a state, so the difference between the two orders may be off by as much."], "values": {"magnetic order": "ferrimagnetic", "net spin moment": 0.99, "spin moment of Co": 1.16}, "volume_above_measured_percent": -0.8, "vCPU_hours": 4.7, "longest_run": "Our DFT code, r²SCANh relaxation (6 atoms, 225 k-points, spin-polarised, 6 steps): 4.5 min on 16 vCPUs (AMD EPYC)"}]}, "without_a_value": [{"methods": ["PBE+U in our DFT code"], "why": "Our set-up doesn't run it: PBE+U's Hubbard U and elements' energies were fitted to oxides, and don't hold in an alloy."}, {"methods": ["SCAN in VASP"], "why": "Our set-up doesn't run it."}, {"methods": ["revTPSS in VASP"], "why": "Our set-up doesn't run it."}, {"methods": ["OFR2 in VASP"], "why": "Our set-up doesn't run it."}], "notes_on_the_results": {"notes_on_several_methods": [{"methods": ["MS2", "r²SCAN", "r²SCAN+D4", "r²SCAN+rVV10", "B3LYP", "HSE06", "HSE06+D3", "HSEsol", "PBE0", "r²SCANh"], "note": "Its ground state is ferrimagnetic by opposed spins, unequal in size or number, on sites that are all alike in the starting structure."}]}}